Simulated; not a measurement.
{"formula": "TiTa2Mn3", "space_group": "P4/mmm", "property": "magnetocrystalline anisotropy and orbital moments", "method": {"name": "r²SCAN with spin–orbit coupling, in the projected form, by second variation, summed by tetrahedra", "program": "dft", "known_error": "On 20 ferromagnetic metals in our tests, given their measured structures and orders, it had the measured easy direction for 16 and the anisotropy constant within a factor of two for 10, but another order can reverse its sign. r²SCAN has no unique form for spins that can tilt. On 60 random magnets with small cells, in the DFT code but with smearing, older PAW data and coarser k-meshes, the spin–orbit part in its multicollinear form, which we trust less, differed from the projected form's by a median of 21%, and had the other sign for 6. In the projected form, second variation came within 10% of self-consistent runs for 56 of the 58 of those that had both."}, "notes": ["The anisotropy is for 0 K, and includes the dipolar energy. We haven't tested the orbital moments against measurements.", "The remaining notes are on the crystal's structure and ground state.", "r²SCAN can give a metal moments that are too large, or that the real one lacks, and can choose the wrong order."], "caution": "Some of these results are doubtful; see the notes after them.", "values": {"anisotropy_constant_MJ_per_m3": -0.075, "anisotropy_energy_meV_per_magnetic_atom": -0.013, "easy_plane_at_right_angles_to": "c", "direction_is_clear_of_the_k_point_error": true, "spin_magnetisation_T": 0.08, "orbital_moments_μB": {"spins along c": {"Ti": -0.008, "Ta": -0.016, "Mn1": 0.014, "Mn2": 0.019}, "spins along a": {"Ti": -0.012, "Ta": -0.015, "Mn1": 0.013, "Mn2": 0.017}}}, "structure": {"cell": {"a": 3.025, "c": 9.049}, "sites": [["Ti", "1a", 0, 0, 0], ["Ta", "2g", 0, 0, 0.3301], ["Mn", "1d", 0.5, 0.5, 0.5], ["Mn", "2h", 0.5, 0.5, 0.1658]], "relaxed_in": "r²SCAN", "starting_structure": "a calculated one from the Alexandria database"}, "ground_state": {"method": "r²SCAN", "program": "dft", "energy_above_hull_meV_per_atom": 12, "magnetic_order": "ferrimagnetic"}, "notes_on_the_results": {"notes": ["In the calculated order, spins are opposed in all of the Mn2–Ti pairs at 2.61 Å and in none of the Mn2–Mn2 pairs at 3.00 Å. An element's sites are numbered as they come in the structure. The real crystal's pattern can be another.", "Spin–orbit coupling is added to the collinear state by second variation. In r²SCAN the spin moments within atomic spheres are Ti −0.29, Ta −0.14, Mn1 0.28, Mn2 0.57 μB. The magnetic atoms are taken to be those of Ti and Mn2.", "The spins lie in the plane at right angles to c. Along c they cost 0.0130 meV per magnetic atom more, so K = −0.075 MJ/m³, to within about 0.030 from the k-points and how they are summed.", "In meV per magnetic atom, the energy along a less that along c is made of −0.0038 from spin–orbit coupling in second variation with smearing, −0.0091 from removing the smearing and +0.0000 from the dipolar fields between the atoms (without a sample's shape). Half the change in each element's spin–orbit energy is Ti +0.0007, Ta −0.0171, Mn +0.0086. That splits what two elements cause together equally between them, and would add up to the first part if second order were exact. Here the shares add up to −0.0078, which is far from it, so they are at best a rough guide to which element causes the anisotropy.", "Orbital moments are means over a site's atoms, projected on orthogonalised (Löwdin) atomic orbitals, in second variation, and positive where parallel to the atom's spin.", "The anisotropy field 2|K|/M would be 2.28 T, but no field, magnetic hardness or energy product is given as a value where μ₀M is under 0.2 T.", "The elements' parts add up to far more than the first part, as second order isn't enough, so second variation may be far off a self-consistent result.", "The dipolar part is summed over the spin density of the run without spin–orbit coupling. It leaves out each atom's field on itself, taking an atom to be all the points that lie nearest to it.", "In its projected form, r²SCAN sees the spin density only along the direction that is being tested, so a tilt of the spins away from that direction has no exchange field.", "By the DFT code's own check, second variation's spin–orbit part may be off even in sign, through terms of higher order in the coupling or too coarse a k-mesh.", "The finest k-mesh has 11,664 points. The directions' energies are summed on it by tetrahedra, which have no smearing but converge more slowly with the k-mesh. The density, the spin and orbital moments and the elements' shares have a Gaussian smearing of 0.1 eV. The PAW data and the cutoff, of 528 eV, are the defaults of the DFT code."]}, "run_times": {"this_property": ["r²SCAN single point (6 atoms, 432 k-points, spin-polarised): 18 s on 4 vCPUs (Intel Xeon).", "NumPy and SciPy, dipolar sum over the spin density: 3 s on 4 vCPUs (Intel Xeon).", "r²SCAN single point with force-theorem magnetic anisotropy, continued from the converged state, 2 runs (6 atoms, 432 k-points, spin-polarised): 2.4 min (3,456-point k-mesh for the non-self-consistent bands) and 5.5 min (11,664-point k-mesh for the non-self-consistent bands) on 4 vCPUs (Intel Xeon).", "Together these used 33 vCPU-minutes."]}}